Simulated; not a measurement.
{"formula": "Ti5ZnGa4", "space_group": "P4/mmm", "property": "magnetic moments under pressure", "method": {"name": "r²SCAN, from cells of slightly less and more volume with the shape and atoms relaxed, at 0 K", "program": "dft", "known_error": "In our tests of r²SCAN on three strongly magnetic metals, the net moment's fall with pressure was within 12% of the measured one in two of them, but three times too small in YFe₂, and in 29 crystals whose d ln m/d ln V was 1 or more, another meta-GGA found no magnetic order in half, and typically differed by a factor of two in the rest."}, "notes": ["The remaining notes are on the crystal's structure and ground state.", "A non-collinear magnetic order, of which none was calculated, may be lower.", "r²SCAN can give a metal moments that are too large, or that the real one lacks, and can choose the wrong order."], "caution": "The crystal's structure or ground state is in some doubt; see the notes after the results.", "structure": {"cell": {"a": 2.796, "c": 19.777}, "sites": [["Ti", "1a", 0, 0, 0], ["Ti", "2g", 0, 0, 0.1999], ["Ti", "2g", 0, 0, 0.4009], ["Zn", "1d", 0.5, 0.5, 0.5], ["Ga", "2h", 0.5, 0.5, 0.1], ["Ga", "2h", 0.5, 0.5, 0.2999]], "relaxed_in": "r²SCAN", "starting_structure": "a calculated one from the Alexandria database"}, "values": {"log_moment_slope_with_log_volume": 1.9, "hydrostatic_bulk_modulus_GPa": 123}, "ground_state": {"method": "r²SCAN", "program": "dft", "energy_above_hull_meV_per_atom": 15, "magnetic_order": "antiferromagnetic", "kind_of_order_is_decided_in_this_method": false}, "notes_on_the_results": {"notes": ["With 2% less and more volume (steps of 0.02 in ln V), and the shape and atoms relaxed, in the same magnetic order, the pressure changes by +2.57 and −2.35 GPa, which is a bulk modulus of 123 GPa. Each 1% of volume changes a by 0.33% and c by 0.34%.", "The integral of the spin density's size, which is 0.24 μB per atom, changes by −3.50% when squeezed and by +4.10% when stretched, so d ln m/d ln V is 1.90.", "The remaining notes are on the crystal's structure and ground state.", "The magnetic order is undecided, since the lowest states are too close to rank with confidence."]}, "run_times": {"this_property": ["r²SCAN relaxation in a fixed cell, 6 runs (20 atoms, 324 k-points, spin-polarised): from 27 s to 79 s (both of those: 3 steps) on 16 vCPUs, summing to 5.7 min."]}}